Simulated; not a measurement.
{"formula": "Ca5Al2Ge2N8", "space_group": "Pbcn", "property": "band gap under pressure", "method": {"name": "r²SCAN, from cells of slightly less and more volume with the shape and atoms relaxed, at 0 K", "program": "dft", "known_error": "In our tests of r²SCAN on nine mostly stiff crystals without moments, the gap's dE/d ln V was on average 1.0 eV from the measured one and its dE/dP 7 meV per GPa, though a soft crystal's error per GPa can be many times that."}, "notes": ["The remaining notes are on the crystal's structure and ground state.", "The gap in r²SCAN is typically 20 to 30% too narrow, by our tests."], "structure": {"cell": {"a": 9.317, "b": 6.212, "c": 15.8}, "sites": [["Ca", "4c", 0, 0.121, 0.25], ["Ca", "8d", 0.1417, 0.1305, 0.5762], ["Ca", "8d", 0.2, 0.1778, 0.8958], ["Al", "8d", 0.1458, 0.4114, 0.7373], ["Ge", "8d", 0.0022, 0.3986, 0.426], ["N", "8d", 0.0185, 0.4133, 0.8359], ["N", "8d", 0.0486, 0.1218, 0.4047], ["N", "8d", 0.1493, 0.4912, 0.0046], ["N", "8d", 0.2315, 0.1433, 0.7321]], "relaxed_in": "r²SCAN", "starting_structure": "a guess, made by putting other elements into another crystal's structure, and relaxing or resizing it with learned potentials"}, "values": {"gap_slope_with_pressure_meV_per_GPa": 45.2, "gap_slope_with_log_volume_eV": -5.77, "least_direct_gap_slope_with_log_volume_eV": -5.77, "hydrostatic_bulk_modulus_GPa": 128}, "ground_state": {"method": "r²SCAN", "program": "dft", "energy_above_hull_meV_per_atom": 0, "band_gap_eV": 2.94, "magnetic_order": "none"}, "notes_on_the_results": {"notes": ["With 2% less and more volume (steps of 0.02 in ln V), and the shape and atoms relaxed, the pressure changes by +2.66 and −2.45 GPa, which is a bulk modulus of 128 GPa. Each 1% of volume changes a by 0.35%, b by 0.29% and c by 0.36%.", "The r²SCAN gap changes by +114 meV when squeezed and by −116 meV when stretched, so dE/d ln V is −5.77 eV and dE/dP is 45.2 meV per GPa.", "The gap stays direct, so the least direct gap has nearly the same slope."]}, "run_times": {"this_property": ["r²SCAN relaxation in a fixed cell, 6 runs (68 atoms, 40 k-points): from 49 s (3 steps) to 4.1 min (5 steps) on 16 vCPUs (Intel Xeon), summing to 11 min.", "r²SCAN single point with band energies, 3 runs (68 atoms, 12 k-points): from 52 s to 66 s (both of those: bands at 34 k-points) on 16 vCPUs (Intel Xeon), summing to 3.0 min.", "Together these used 3.6 vCPU-hours."]}}